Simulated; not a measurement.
{"formula": "BaEuH2Br2", "space_group": "P4mm", "property": "relaxed structure and formation energy", "method": {"name": "r²SCAN", "program": "dft", "known_error": "On oxides and halides in our tests, it missed measured formation enthalpies by 0.07 eV per atom and volumes by 1% on average. Its competing phases and elements may have used any of our builds. Put on one zero, their energies agreed within 0.13 meV per atom in nine of ten, but about one magnetic run in fifty ended in another state."}, "notes": ["A learned potential took the relaxation's first steps, and DFT finished it. No distortion of lower symmetry was looked for, except any that an order of spins or orbitals brings, so the crystal may be unstable against one.", "The hull is built from a list of measured and predicted phases of these elements, in the same method. Most of those were relaxed by a learned potential and then loosely by DFT, which in a few left the potential's cell as it was.", "The formation energy leaves out zero-point energy, which matters with so much hydrogen.", "A label such as Br1 counts that element's sites, in the structure's order.", "Our list of phases has no other structure of this formula, so none was compared.", "r²SCAN can make the volume of a compound of divalent Eu 5% too small.", "Its gap is called direct or indirect in the zone of the magnetic cell, which is twice as large as the crystal's primitive cell and folds its bands. r²SCAN puts europium's filled 4f states too high, so the real gap may be much wider than r²SCAN's.", "r²SCAN can choose the wrong magnetic order, or give one to a crystal that really has none."], "caution": "Some of these results are doubtful; see the notes after them.", "structure": {"cell": {"a": 4.352, "c": 7.342}, "sites": [["Ba", "1a", 0, 0, 0], ["Eu", "1b", 0.5, 0.5, 0.3827], ["H", "2c", 0.5, 0, 0.2039], ["Br", "1a", 0, 0, 0.5275], ["Br", "1b", 0.5, 0.5, 0.8314]], "relaxed_in": "r²SCAN", "before_relaxation": {"source": "a calculated one from the Open Quantum Materials Database", "space_group": "P4mm", "cell": {"a": 4.324, "c": 7.276}, "sites": [["Ba", "1a", 0, 0, 0], ["Eu", "1b", 0.5, 0.5, 0.3824], ["H", "2c", 0.5, 0, 0.2028], ["Br", "1a", 0, 0, 0.5175], ["Br", "1b", 0.5, 0.5, 0.8228]]}}, "values": {"formation_energy_eV_per_atom": -1.593, "energy_above_hull_meV_per_atom": 23, "cohesive_energy_eV_per_atom": 3.52, "band_gap_eV": 0.9, "gap_is_direct": false, "least_direct_gap_eV": 0.93, "density_g_per_cm3": 5.39, "volume_Å3_per_atom": 23.18, "magnetic_order": "antiferromagnetic", "kind_of_order_is_decided_in_this_method": false, "net_moment_μB_per_formula_unit": 0.0, "dimensions_of_bonding": 3, "is_polar": true, "nearest_neighbours_Å": {"Eu–H": 2.54, "Ba–H": 2.64, "H–Br": 3.22, "Eu–Br": 3.26}, "neighbours": {"Ba": "4 H at 2.64 Å and 5 Br (4 at 3.32 and 1 at 3.47 Å) [1 more Br at 3.87 Å]", "Eu": "4 H at 2.54 Å and 5 Br (4 at 3.26 and 1 at 3.29 Å) [1 more Br at 4.05 Å]", "H": "2 Eu at 2.54 Å and 2 Ba at 2.64 Å", "Br1": "4 H at 3.22 Å, 4 Eu at 3.26 Å and 1 Ba at 3.47 Å", "Br2": "1 Eu at 3.29 Å and 4 Ba at 3.32 Å"}, "lowest_mixture_of_other_formulas": [{"formula": "Eu2H3Br", "space_group": "P-3m1", "share_of_atoms": 0.5, "formation_energy_eV_per_atom": -1.125, "structure_is_from": "the Materials Project"}, {"formula": "BaBr2", "space_group": "Pnma", "share_of_atoms": 0.25, "formation_energy_eV_per_atom": -2.547, "structure_is_from": "the Materials Project"}, {"formula": "BaHBr", "space_group": "P4/nmm", "share_of_atoms": 0.25, "formation_energy_eV_per_atom": -1.671, "structure_is_from": "the Materials Project"}], "energy_above_that_mixture_meV_per_atom": 23}, "notes_on_the_results": {"notes": ["Through its 4 H and 5 Br, Ba shares faces with 4 Ba, edges with 8 Eu, and corners with 4 Ba. Through its 4 H and 5 Br, Eu shares faces with 4 Eu, edges with 8 Ba, and corners with 4 Eu.", "The formation energy is relative to bcc Ba, distorted bcc Eu (antiferromagnetic in r²SCAN), H₂ molecules and solid Br₂.", "The magnetic order is undecided, since the lowest states are too close to rank with confidence.", "The gap depends on the order: in r²SCAN and on the same k-points, another state, with a net moment of 7.0 μB per formula unit, has a gap that is 0.08 eV narrower."]}, "run_times": {"relaxation_and_ground_state": ["The learned potential PET-OMat, first guess at the structure, which DFT may not use (6 atoms): 7 s on 4 vCPUs (Intel Xeon).", "r²SCAN single point, 13 runs (spin-polarised): from 11 s (6 atoms, 64 k-points) to 44 s (6 atoms, 294 k-points) on 4 vCPUs (Intel Xeon), summing to 5.6 min.", "r²SCAN relaxation (6 atoms, 128 k-points, spin-polarised, 5 steps): 37 s on 4 vCPUs (Intel Xeon).", "r²SCAN single point with band energies (12 atoms, 144 k-points, bands at 61 k-points, spin-polarised): 32 s on 16 vCPUs (Intel Xeon).", "r²SCAN single point with band energies, 2 runs (12 atoms, 144 k-points, spin-polarised): 35 s (bands at 13 k-points) and 39 s (bands at 6 k-points) on 4 vCPUs (Intel Xeon).", "Together these used 39 vCPU-minutes."]}}